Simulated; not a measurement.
{"formula": "TlPaGeO5", "space_group": "C2/c", "property": "relaxed structure and formation energy", "method": {"name": "r²SCAN", "program": "dft", "known_error": "On compounds of Pa to Cm in our tests, with or without rVV10, it missed over 50 measured formation enthalpies by 0.07 to 0.08 eV per atom and 147 volumes by 2.2% on average. Its competing phases and elements may have used any of our builds. Put on one zero, their energies agreed within 0.13 meV per atom in nine of ten, but about one magnetic run in fifty ended in another state."}, "notes": ["A learned potential took the relaxation's first steps, and DFT finished it. No distortion of lower symmetry was looked for, except any that an order of spins or orbitals brings, so the crystal may be unstable against one.", "The values with spin–orbit coupling rest on a further run, with no atom moved. All the others leave it out. With Pa to Cm we haven't tested the coupling's effect on the formation energy against measurement, and it can differ much between functionals and between programs.", "The hull is built from a list of measured and predicted phases of these elements, in the same method. Most of those were relaxed by a learned potential and then loosely by DFT, which in a few left the potential's cell as it was.", "In our tests the cohesive energies of Th to Cm missed by up to 1 eV per atom.", "Without spin–orbit coupling, which lowers free atoms of Tl, Pb, Bi and Po, the cohesive energy is too high.", "A label such as O1 counts that element's sites, in the structure's order.", "Our list of phases has no other structure of this formula, so none was compared.", "Few compounds of Pa have been made, so a missing competing phase is likelier than usual.", "Protactinium has no stable isotope, so this crystal is radioactive.", "Where empty 5f levels set the gap, that in r²SCAN can be far narrower than a hybrid functional's, and we haven't tested it against measurement.", "With spin–orbit coupling a gap in r²SCAN is usually too narrow, so it needn't be nearer the real one than the gap without."], "structure": {"cell": {"a": 7.478, "b": 9.871, "c": 8.106, "beta": 115.86}, "sites": [["Tl", "4e", 0, 0.3319, 0.25], ["Pa", "4a", 0, 0, 0], ["Ge", "4e", 0, 0.688, 0.25], ["O", "4e", 0, 0.0617, 0.25], ["O", "8f", 0.0809, 0.2063, 0.6195], ["O", "8f", 0.1956, 0.4187, 0.8919]], "relaxed_in": "r²SCAN", "before_relaxation": {"source": "a calculated one from the Alexandria database", "space_group": "C2/c", "cell": {"a": 7.593, "b": 9.939, "c": 8.198, "beta": 116.11}, "sites": [["Tl", "4e", 0, 0.3309, 0.25], ["Pa", "4a", 0, 0, 0], ["Ge", "4e", 0, 0.6868, 0.25], ["O", "4e", 0, 0.0585, 0.25], ["O", "8f", 0.0766, 0.2067, 0.6167], ["O", "8f", 0.1969, 0.4213, 0.8884]]}}, "values": {"formation_energy_eV_per_atom": -2.507, "energy_above_hull_meV_per_atom": 25, "cohesive_energy_eV_per_atom": 5.83, "band_gap_eV": 2.88, "gap_is_direct": true, "least_direct_gap_eV": 2.88, "density_g_per_cm3": 7.25, "volume_Å3_per_atom": 16.83, "magnetic_order": "none", "formation_energy_with_spin_orbit_eV_per_atom": -2.499, "band_gap_with_spin_orbit_eV": 2.76, "least_direct_gap_with_spin_orbit_eV": 2.76, "dimensions_of_bonding": 3, "is_polar": false, "nearest_neighbours_Å": {"Ge–O": 1.76, "Pa–O": 2.12, "Tl–O": 2.67}, "neighbours": {"Tl": "7 O at 2.67 to 3.05 Å", "Pa": "6 O (2 at 2.12, 2 at 2.20 and 2 at 2.22 Å) [PaO₆ octahedron, angles 83 to 97°]", "Ge": "4 O (2 at 1.76 and 2 at 1.77 Å) [GeO₄ tetrahedron]", "O1": "2 Pa at 2.12 Å (147° apart) and 1 Tl at 2.67 Å", "O2": "1 Ge at 1.77 Å, 1 Pa at 2.22 Å and 2 Tl at 2.86 and 3.05 Å", "O3": "1 Ge at 1.76 Å, 1 Pa at 2.20 Å and 1 Tl at 2.84 Å"}, "shortest_distances_of_other_pairs_Å": {"Tl–Ge": 3.52, "Pa–Ge": 3.69, "Tl–Pa": 3.77}, "lowest_mixture_of_other_formulas": [{"formula": "Pa2O5", "space_group": "R-3m", "share_of_atoms": 0.438, "formation_energy_eV_per_atom": -3.848, "structure_is_from": "our own calculations"}, {"formula": "Tl8Ge5O14", "space_group": "R-3c", "share_of_atoms": 0.422, "formation_energy_eV_per_atom": -1.406, "structure_is_from": "the Materials Project"}, {"formula": "GeO2", "space_group": "P4_2/mnm", "share_of_atoms": 0.141, "formation_energy_eV_per_atom": -1.818, "structure_is_from": "the Materials Project"}], "energy_above_that_mixture_meV_per_atom": 25}, "notes_on_the_results": {"notes": ["Through its 7 O, Tl shares edges with 2 Tl, 4 Pa and 1 Ge, and corners with 4 Ge. Through its 6 O, Pa shares edges with 4 Tl, and corners with 2 Pa (Pa–O–Pa 147°) and 4 Ge. Through its 4 O, Ge shares an edge with 1 Tl, and corners with 4 Tl and 4 Pa.", "The formation energy is relative to hcp Tl, tetragonal Pa, diamond Ge and O₂ molecules.", "No moments survive from a start with parallel spins.", "The band gap is direct, at Γ."]}, "run_times": {"relaxation_and_ground_state": ["The learned potential PET-MAD, first guess at the structure, which DFT may not use (16 atoms): 11 s on 4 vCPUs (AMD EPYC).", "r²SCAN single point, 2 runs (16 atoms): 10 s (24 k-points) and 13 s (36 k-points, spin-polarised) on 4 vCPUs (Intel Xeon).", "r²SCAN single point (16 atoms, 180 k-points): 21 s on 16 vCPUs (Intel Xeon).", "r²SCAN relaxation (16 atoms, 36 k-points, 6 steps): 11 s on 16 vCPUs (Intel Xeon).", "r²SCAN single point with band energies (16 atoms, 36 k-points, bands at 106 k-points): 10 s on 16 vCPUs (Intel Xeon).", "r²SCAN single point with band energies (16 atoms, 36 k-points, bands at 5 k-points): 17 s on 4 vCPUs (Intel Xeon).", "r²SCAN+SOC single point with band energies, 2 runs (16 atoms, 24 k-points): 13 s (bands at 10 k-points) and 14 s (with a search for the band edges over many further k-points) on 16 vCPUs (Intel Xeon).", "Together these used 22 vCPU-minutes."]}}